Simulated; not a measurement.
{"formula": "Pd4Zn3Si", "space_group": "I4/mmm", "property": "electric field gradients and quadrupole couplings", "method": {"name": "r²SCAN", "program": "our DFT code", "known_error": "In our tests on 74 crystals, 83 quadrupole couplings of various elements lay typically 10% from the measured ones, and within 25% four times in five, though small ones can be far off."}, "notes": ["The gradients are for atoms at rest. Vzz is the tensor's principal value of largest size. A coupling is the size of eQVzz/h, for the isotope's tabulated quadrupole moment Q (Stone, IAEA, INDC(NDS)-0833, 2021). A site's number counts its element's sites in the structure's order.", "The gradient at Pd is what is left of large parts that cancel. In our repeats of gradients over 0.3 × 10²¹ V/m² that passed our other checks, our DFT code's and VASP's sizes differed by over a quarter at 3 of 36 sites of Pd and 12 of 55 of Pt."], "caution": "Some of these results are doubtful; see the notes after them.", "structure": {"cell": {"a": 4.173, "c": 12.73}, "sites": [["Pd", "8g", 0, 0.5, 0.1187], ["Zn", "2a", 0, 0, 0], ["Zn", "4e", 0, 0, 0.2481], ["Si", "2b", 0, 0, 0.5]], "relaxed_in": "r²SCAN", "starting_structure": "a calculated one from the Alexandria database"}, "values": {"sites": {"Pd": {"Vzz_1e21_V_per_m2": -2.31, "asymmetry": 0.73, "isotope": "105Pd", "quadrupole_coupling_size_MHz": 36.8, "highest_NQR_line_MHz": 10.2}, "Zn1": {"Vzz_1e21_V_per_m2": -1.73, "asymmetry": 0.0, "Vzz_axis": "along c", "isotope": "67Zn", "quadrupole_coupling_size_MHz": 5.11, "highest_NQR_line_MHz": 1.53}, "Zn2": {"Vzz_1e21_V_per_m2": -0.7, "asymmetry": 0.0, "Vzz_axis": "along c", "isotope": "67Zn", "quadrupole_coupling_size_MHz": 2.06, "highest_NQR_line_MHz": 0.617}, "Si": {"Vzz_1e21_V_per_m2": -0.06, "asymmetry": 0.0}}}, "ground_state": {"method": "r²SCAN", "program": "our DFT code", "energy_above_hull_meV_per_atom": 35, "magnetic_order": "none"}, "notes_on_the_results": {"notes": ["At Pd and Si, a coarser mesh of k-points may change the gradient by up to a quarter, or by 0.04 × 10²¹ V/m² where it is small."]}, "run_times": {"this_property": ["Our DFT code, r²SCAN single point with electric field gradients (8 atoms, 4,000 k-points): 15 s on 16 vCPUs (AMD EPYC).", "Our DFT code, r²SCAN single point with electric field gradients (8 atoms, 1,728 k-points): 27 s on 4 vCPUs (AMD EPYC).", "Together these used 5.8 vCPU-minutes."]}}